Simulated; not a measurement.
{"formula": "ZnSO4·7H2O", "space_group": "P2_12_12_1", "property": "relaxed structure and ground state", "method": {"name": "rev-vdW-DF2", "program": "VASP 6.6.1", "in_general": "The crystal is relaxed with density functional theory in VASP, a plane-wave PAW code, using rev-vdW-DF2, a nonlocal van der Waals functional, with spin. DFT starts from a learned potential's guess (PET-MAD or PET-OMat) where that lies near the starting structure, and from the starting structure too where the guess goes far. A few collinear magnetic orders are tried wherever a moment survives, and the relaxation keeps the starting symmetry unless such an order lowers it. All this is at 0 K, for perfectly ordered crystals, without zero-point energy, spin–orbit coupling or a Hubbard U. VASP gives the energies, forces and stresses, and our own optimiser moves the atoms and the cell, with the stress corrected for the finite cutoff."}, "structure": {"cell": {"a": 6.703, "b": 11.858, "c": 12.011}, "sites": [["Zn", "4a", 0.0392, 0.083, 0.3954], ["H", "4a", -0.0151, 0.5159, 0.3663], ["H", "4a", 0.0147, 0.897, 0.5262], ["H", "4a", 0.0256, 0.6378, 0.8867], ["H", "4a", 0.0498, 0.5665, 0.4826], ["H", "4a", 0.1018, 0.2679, 0.2765], ["H", "4a", 0.1339, 0.766, 0.1984], ["H", "4a", 0.0915, 0.9049, -0.0039], ["H", "4a", 0.228, 0.5826, 0.9382], ["H", "4a", 0.1653, 0.7784, 0.9644], ["H", "4a", 0.1976, 0.8794, 0.4448], ["H", "4a", 0.1861, 0.4207, 0.7253], ["H", "4a", 0.1977, 0.9194, 0.7224], ["H", "4a", 0.2427, 0.5445, 0.6808], ["H", "4a", 0.2552, 0.9528, 0.2463], ["S", "4a", 0.002, 0.2219, 0.8247], ["O", "4a", -0.0013, 0.2444, 0.3312], ["O", "4a", 0.0165, 0.3483, 0.8256], ["O", "4a", 0.0636, 0.4992, 0.4346], ["O", "4a", 0.0717, 0.1755, 0.9327], ["O", "4a", 0.0665, 0.9185, 0.4523], ["O", "4a", 0.1099, 0.6319, 0.9544], ["O", "4a", 0.1318, 0.177, 0.7313], ["O", "4a", 0.2078, 0.6866, 0.6961], ["O", "4a", 0.1909, 0.0287, 0.2424], ["O", "4a", 0.1892, 0.8599, 0.952], ["O", "4a", 0.2407, 0.5378, 0.167]], "relaxed_in": "rev-vdW-DF2", "starting_structure": "a measured one from the Crystallography Open Database", "before_relaxation": {"space_group": "P2_12_12_1", "cell": {"a": 6.772, "b": 11.728, "c": 11.973}, "sites": [["Zn", "4a", 0.0399, 0.0777, 0.3939], ["H", "4a", 0.015, 0.518, 0.374], ["H", "4a", 0.026, 0.885, 0.496], ["H", "4a", 0.038, 0.631, 0.903], ["H", "4a", 0.06, 0.568, 0.475], ["H", "4a", 0.085, 0.254, 0.271], ["H", "4a", 0.092, 0.754, 0.193], ["H", "4a", 0.122, 0.904, 0.005], ["H", "4a", 0.176, 0.585, 0.945], ["H", "4a", 0.186, 0.81, 0.965], ["H", "4a", 0.197, 0.871, 0.432], ["H", "4a", 0.21, 0.436, 0.714], ["H", "4a", 0.216, 0.912, 0.724], ["H", "4a", 0.238, 0.542, 0.695], ["H", "4a", 0.246, 0.964, 0.25], ["S", "4a", 0.0092, 0.2266, 0.817], ["O", "4a", 0.0047, 0.2392, 0.3293], ["O", "4a", 0.0171, 0.3511, 0.814], ["O", "4a", 0.0657, 0.5097, 0.4376], ["O", "4a", 0.0737, 0.1851, 0.9247], ["O", "4a", 0.0737, 0.9147, 0.4512], ["O", "4a", 0.1091, 0.627, 0.96], ["O", "4a", 0.1369, 0.1803, 0.7287], ["O", "4a", 0.1924, 0.6886, 0.7047], ["O", "4a", 0.1939, 0.0288, 0.2485], ["O", "4a", 0.2032, 0.8642, 0.964], ["O", "4a", 0.2269, 0.5318, 0.1726]]}}, "values": {"volume_Å3_per_atom": 8.84, "density_g_per_cm3": 2.0, "formation_energy_eV_per_atom": -1.143, "band_gap_eV": 4.81, "least_direct_gap_eV": 4.81, "magnetic_order": "none"}, "measured": ["The calculation began from the structure of COD 9017540 (Anderson et al., Mineralogical Magazine, 2005)."], "notes_on_the_results": {"notes": ["Relaxed ZnSO₄·7H₂O: space group P2_12_12_1, 108 atoms in the primitive cell, 8.84 Å³ per atom, 2.00 g/cm³", "Neighbours: Zn has 6 O at 2.06 to 2.20 Å [ZnO₆ octahedron, angles 86 to 97°]. H1, H2, H3, H4, H6, H9, H11 and H12 have 1 O at 0.99 to 1.00 Å, and face 1 O at 1.75 to 1.88 Å (O–H···O 159 to 172°). H5, H7, H8, H10, H13 and H14 have 1 O at 0.99 to 1.00 Å, and face 1 O at 1.68 to 1.74 Å (O–H···O 170 to 176°). S has 4 O at 1.48 to 1.52 Å. O1, O5, O6, O9, O10 and O11 have 2 H at 0.99 to 1.00 Å (104 to 110° apart) and 1 Zn at 2.06 to 2.20 Å. O2, O4, O7 and O8 have 1 S at 1.48 to 1.52 Å. O3 has 2 H at 0.99 Å (106° apart).", "The strongest bonds, judged by their lengths, form separate ZnO₆H₁₂, SO₄ and H₂O groups, and the shortest contact between those is H–O at 1.68 Å. Between atoms other than H it is O–O at 2.68 Å.", "DFT ends in this structure both from the starting structure and from a learned potential's guess.", "Formation energy: −1.143 eV per atom, from hcp Zn (space group P6_3/mmc), H₂ molecules, orthorhombic S₈ (space group Fddd) and O₂ molecules.", "Magnetism: no moments survive from a start with parallel spins.", "Band gap (rev-vdW-DF2): 4.81 eV, direct, at Γ."]}, "run_times": {"this_calculation": ["The learned potential PET-MAD, first guess at the structure, which DFT may not use (108 atoms): 69 s on 4 vCPUs (Intel Xeon).", "VASP, rev-vdW-DF2 single point, 2 runs (108 atoms, 8 k-points, spin-polarised, light settings): 9.0 to 10 min each on 32 vCPUs (Intel Xeon).", "The learned potential PET-OMat, finite-difference Hessian to precondition DFT's relaxation, 4 runs (108 atoms): 51 to 65 s each on 4 vCPUs, summing to 3.8 min.", "VASP, rev-vdW-DF2 relaxation, 3 runs (108 atoms): from 39 min (24 k-points, 4 steps) to 62 min (4 k-points, 19 steps) on 32 vCPUs (Intel Xeon), summing to 2.5 h.", "VASP, rev-vdW-DF2 relaxation, unconverged (108 atoms, 4 k-points, 26 steps): 2.0 h on 32 vCPUs (Intel Xeon).", "VASP, rev-vdW-DF2 single point with band energies (108 atoms, 12 k-points, bands at 50 k-points): 40 min on 32 vCPUs (AMD EPYC).", "Together these used 174 vCPU-hours."]}}